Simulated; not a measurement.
{"formula": "ZnCo2O4", "space_group": "Fd-3m", "property": "the optical frequencies, with the atoms that move in each", "method": {"name": "lattice dynamics at Γ, starting from the crystal as relaxed in PBEsol", "program": "our DFT code", "run_in": "PBEsol", "as_run": ["Our DFT code calculated the vibrations at Γ by perturbation theory in PBEsol, for the relaxed crystal."], "in_general": "The harmonic frequencies at the zone centre of the primitive cell are calculated in the ground state's own method and magnetic order, for a metal or an insulator. They leave out the longitudinal shift, anharmonicity and the rest of the zone, so they can't show that a crystal is stable. Against 15 or more crystals' measurements, r²SCAN's and HSE06's highest frequency was typically 2 or 3% off, more if soft. Our DFT code gives the force constants, or VASP the forces on displaced atoms, from which our own scripts take them. The scripts impose the crystal's symmetry and the acoustic sum rule, and find the modes."}, "notes": ["Our DFT code calculated the vibrations at Γ by perturbation theory in PBEsol, for the relaxed crystal."], "values": {"lowest_optical_vibration_at_Γ_in_cm⁻¹": 176, "highest_vibration_at_Γ_without_the_longitudinal_shift_in_cm⁻¹": 698}, "structure": {"origin_choice": 2, "cell": {"a": 8.039}, "sites": [["Zn", "8a", 0.125, 0.125, 0.125], ["Co", "16d", 0.5, 0.5, 0.5], ["O", "32e", 0.2647, 0.2647, 0.2647]], "relaxed_in": "PBEsol", "starting_structure": "a calculated one from the Materials Project"}, "notes_on_the_results": {"notes": ["Optical vibrations at Γ in cm⁻¹, each with the element that has the largest share of its kinetic energy: 176 (×3, 95% Zn), 198 (×3, 65% Zn), 237 (×3, 75% Co), 371 (×2, 95% Co), 384 (×3, 84% Co), 446 (×3, 100% O), 472 (×2, 100% O), 476 (100% Co), 514 (×3, 97% O), 516 (×3, 75% O), 522 (×2, 95% O), 582 (×3, 68% O), 608 (×3, 98% O), 637 (×3, 88% O), 675 (100% O), 698 (100% O). In a polar crystal these are the transverse frequencies.", "Each element's frequency in cm⁻¹, if one of its atoms moved in every primitive cell, all in step, with the other atoms held, as a root mean square over sites and directions: Zn 210, Co 377 and O 533. The root mean square of all the frequencies at Γ, with the three acoustic ones as zero, is 457 cm⁻¹."]}, "run_times": {"this_calculation": ["Our DFT code, PBEsol DFPT Γ-point phonons with their ground state (14 atoms, 7×7×7 k-mesh): 33 s on 16 vCPUs (AMD EPYC)."]}}